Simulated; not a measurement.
{"formula": "SrTiO3", "space_group": "P4mm", "property": "band gap under pressure", "method": {"name": "r²SCAN, from cells of slightly less and more volume with the shape and atoms relaxed, at 0 K", "program": "dft", "known_error": "In our tests of r²SCAN on nine mostly stiff crystals without moments, the gap's dE/d ln V was on average 1.0 eV from the measured one and its dE/dP 7 meV per GPa, though a soft crystal's error per GPa can be many times that."}, "notes": ["The remaining notes are on the crystal's structure and ground state.", "The gap in r²SCAN is typically 20 to 30% too narrow, by our tests."], "caution": "Some of these results are doubtful; see the notes after them.", "values": {"gap_slope_with_pressure_meV_per_GPa": 6.8, "gap_slope_with_log_volume_eV": -1.1, "least_direct_gap_slope_with_log_volume_eV": 3.26, "hydrostatic_bulk_modulus_GPa": 162}, "measured": ["The measured bulk modulus is 177 GPa, by resonant ultrasound spectroscopy, on a single crystal, for the crystal whose published structure has space group Pm-3m (Theuss et al., arXiv:2303.03473, 2023).", "Crystals usually soften as they warm, so a modulus that is measured at room temperature tends to lie below the true one at 0 K.", "Measured on SrTiO3 (cubic perovskite, Pm-3m): bulk modulus 174.2 GPa (calculated from measured elastic constants).", "Measured on SrTiO3 (perovskite, cubic, Pm-3m): bulk modulus 172.03 GPa (298 K, isothermal, from single-crystal elastic constants, ultrasonic pulse).", "Measured on SrTiO3 (perovskite, cubic, Pm-3m): bulk modulus 174.1 GPa (298 K, adiabatic, from single-crystal elastic constants, ultrasonic pulse)."], "structure": {"cell": {"a": 3.904, "c": 3.922}, "sites": [["Sr", "1a", 0, 0, 0], ["Ti", "1b", 0.5, 0.5, 0.4965], ["O", "1b", 0.5, 0.5, 0.0161], ["O", "2c", 0.5, 0, 0.516]], "relaxed_in": "r²SCAN", "starting_structure": "a calculated one from the Open Quantum Materials Database"}, "ground_state": {"method": "r²SCAN", "program": "dft", "energy_above_hull_meV_per_atom": 0, "band_gap_eV": 2.28, "magnetic_order": "none"}, "notes_on_the_results": {"notes": ["With 2% less and more volume (steps of 0.02 in ln V), and the shape and atoms relaxed, the pressure changes by +3.52 and −2.95 GPa, which is a bulk modulus of 162 GPa. Each 1% of volume changes a by 0.25% and c by 0.50%.", "The r²SCAN gap changes by +25 meV when squeezed and by −19 meV when stretched, so dE/d ln V is −1.10 eV and dE/dP is 6.8 meV per GPa.", "The least direct gap changes by −66 meV when squeezed and by +64 meV when stretched, so its dE/d ln V is 3.26 eV and its dE/dP is −20.1 meV per GPa.", "Its elastic constants didn't settle whether the structure is mechanically stable, and these results are for it with its symmetry kept."]}, "run_times": {"this_property": ["r²SCAN relaxation in a fixed cell, 7 runs (5 atoms, 588 k-points): from 9 s (1 step) to 22 s (7 steps) on 4 vCPUs (AMD EPYC), summing to 94 s.", "r²SCAN single point with band energies, 3 runs (5 atoms, bands at 43 k-points): from 5 s (150 k-points) to 7 s (128 k-points) on 4 vCPUs (AMD EPYC), summing to 18 s.", "Together these used 7.5 vCPU-minutes."]}}